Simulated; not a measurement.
{"formula": "CuTa2Te4", "space_group": "Pm", "property": "orbital make-up of the electronic states", "method": {"name": "r²SCAN, with Löwdin's projections of the states", "program": "our DFT code", "known_error": "In our tests on 61 crystals, our DFT code and VASP agreed within 0.05 eV on a centre and 1 point on a share nine times in ten, but another choice of orbitals often changes a share by 10 to 60% of itself, and typically moves a centre by 0.1 eV, or by 0.3 for an early metal's d and 0.7 for a metal's p."}, "notes": ["Our DFT code projects the states on free atoms' orbitals, made orthogonal by Löwdin's method, and our own script averages over energy, so counts and shares are approximate.", "A shell's centre is the mean energy of the middle 80% of its filled states, over all its element's atoms, and its marks are the means around their 10% and 90% points. Its count includes its share of the bonds, so a formally empty shell has one too.", "Energies are from the Fermi level, and states are counted down to −12 eV, or −17 for Ta 5d, Te 5s and Te 5p. A shell may have gaps between its marks, so its centre is a mean and needn't be a level. Weight in a distant band can pull a mark far out, and the centre too.", "Densities of states are of both spins, and are converged to about 5%, except beside narrow peaks and in dips. Those at the Fermi level are averaged over about 0.1 eV, so beside a steep edge they take in its tail.", "The rest of the states lies in shells that aren't named, such as most elements' outer s, or in no orbital, as between the atoms. Most metals' empty p shells aren't projected on, so their neighbours' counts and shares take in part of that weight.", "These states are calculated without spin–orbit coupling, which would split Ta 5d and Te 5p."], "structure": {"cell": {"a": 6.704, "b": 3.689, "c": 7.346, "beta": 107.94}, "sites": [["Cu", "1a", 0, 0, 0], ["Ta", "1a", 0.2236, 0, 0.4233], ["Ta", "1b", 0.5843, 0.5, 0.4112], ["Te", "1a", 0.4044, 0, 0.1277], ["Te", "1a", 0.9002, 0, 0.6313], ["Te", "1b", 0.4144, 0.5, 0.7042], ["Te", "1b", 0.9055, 0.5, 0.2103]], "relaxed_in": "r²SCAN", "starting_structure": "a calculated one, made by putting other elements into a structure from the Materials Project or the Crystallography Open Database and relaxing it with the learned potential PET-OMat"}, "values": {"filled_shells": {"Cu 3d": {"electrons_per_atom": 9.8, "centre_eV": -2.74, "lower_mark_eV": -3.9, "upper_mark_eV": -1.6}, "Ta 5d": {"electrons_per_atom": 4.1, "centre_eV": -2.36, "lower_mark_eV": -6.9, "upper_mark_eV": -0.4}, "Te 5s": {"electrons_per_atom": 1.8, "centre_eV": -11.67, "lower_mark_eV": -12.7, "upper_mark_eV": -7.7}, "Te 5p": {"electrons_per_atom": 4.3, "centre_eV": -3.34, "lower_mark_eV": -5.6, "upper_mark_eV": -1.2}}, "states_at_the_fermi_level_per_eV_per_atom": 0.42, "mean_states_per_eV_per_atom_in_ranges_from_the_fermi_level": {"−1.5 to 0 eV": 0.63, "−0.3 to 0 eV": 0.41, "0 to 0.3 eV": 0.35, "0 to 1.5 eV": 0.27}, "shares_at_the_fermi_level_percent": {"Ta 5d": 56, "Te 5p": 34, "Cu 3d": 5, "Te 5s": 1, "the rest": 3}, "states_at_the_fermi_level_per_eV_per_atom_of_its_element": {"Cu 3d": 0.15, "Ta 5d": 0.82, "Te 5s": 0.01, "Te 5p": 0.25}}, "ground_state": {"method": "r²SCAN", "program": "our DFT code", "energy_above_hull_meV_per_atom": 49, "magnetic_order": "none"}, "notes_on_the_results": {"notes": ["Within 1.5 eV of the Fermi level the density of states, per eV and atom and averaged over about 0.1 eV, is highest (0.87) at the lower end of that range. Within 1.5 eV of the Fermi level it is lowest (0.13) at +0.95 eV."]}, "run_times": {"this_property": ["Our DFT code, r²SCAN single point with density of states (7 atoms, 300 k-points, 1,980-point k-mesh for the density of states): 57 s on 16 vCPUs (AMD EPYC)."]}}